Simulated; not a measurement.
{"formula": "TaFeRuZn", "space_group": "F-43m", "property": "Bader charges", "method": {"name": "r²SCAN, with Bader's analysis of the density", "program": "our DFT code", "known_error": "In our tests on over 100 crystals, our DFT code's and VASP's mean charges of an element differed by 0.01 e in the median, and by about 0.3 e at most, in perchlorates, where our DFT code's match a calculation with all the electrons."}, "notes": ["A Bader charge is not an oxidation state: in a salt it's usually smaller, and in an alloy it also counts how the atoms share the space.", "Our own script averages the atoms' charges, and gives any maximum of the density on a bond between two like atoms of a non-metal or metalloid to those atoms.", "Electrons between the atoms, as in an electride, count as an atom's unless the density has a maximum there.", "The values leave out spin–orbit coupling.", "The remaining notes are on the crystal's structure and ground state.", "r²SCAN puts the magnetic metals Cr, Fe and Co too low in energy beside many of their compounds, so one that has been made can seem unstable, most of all where that element is among its competing phases.", "r²SCAN can give a metal moments that are too large, or that the real one lacks, and can choose the wrong order."], "caution": "The crystal's structure or ground state is in some doubt; see the notes after the results.", "values": {"mean_charges_e": {"Ta": 1.1, "Fe": -0.15, "Ru": -1.06, "Zn": 0.1}, "mean_basin_volumes_Å3": {"Ta": 13.7, "Fe": 12.7, "Ru": 17.9, "Zn": 11.7}}, "structure": {"cell": {"a": 6.076}, "sites": [["Ta", "4a", 0, 0, 0], ["Fe", "4c", 0.25, 0.25, 0.25], ["Ru", "4d", 0.75, 0.75, 0.75], ["Zn", "4b", 0.5, 0.5, 0.5]], "relaxed_in": "r²SCAN", "starting_structure": "a calculated one from the Open Quantum Materials Database"}, "ground_state": {"method": "r²SCAN", "program": "our DFT code", "energy_above_hull_meV_per_atom": 131, "magnetic_order": "antiferromagnetic"}, "notes_on_the_results": {"notes": ["The remaining notes are on the crystal's structure and ground state.", "In its magnetic order, a distortion strains the crystal by up to 3.0%, which is averaged out in the structure that is given."]}, "run_times": {"this_property": ["Our DFT code, r²SCAN single point with Bader charges (16 atoms, 1,024 k-points, spin-polarised): 1.9 min on 16 vCPUs (AMD EPYC)."]}}